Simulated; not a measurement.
{"formula": "RbCaCuCl4", "space_group": "P2_1/m", "property": "band gap", "method": {"name": "HSE06, without phonons or spin–orbit coupling, but for the values that name the coupling", "program": "dft"}, "notes": ["Coordinates of k are in the reciprocal axes of the conventional cell.", "The remaining notes are on the crystal's structure and ground state.", "r²SCAN binds monovalent Cu in halides too weakly against divalent Cu and the metal, by 0.3 to 0.5 eV for each Cu atom in our tests against measurement. So it makes the real CuCl, CuBr and CuI unstable, and halides with less Cu too stable."], "values": {"band_gap_eV": 4.45, "gap_type": "indirect", "valence_top_at": "zone-boundary point k = (0.5, 0, 0)", "conduction_bottom_at": "Γ", "least_direct_gap_eV": 4.54, "least_direct_gap_at": "Γ", "band_gap_with_spin_orbit_eV": 4.43}, "structure": {"cell": {"a": 6.328, "b": 6.775, "c": 8.807, "beta": 110.3}, "sites": [["Rb", "2e", 0.2328, 0.25, 0.0537], ["Ca", "2e", 0.2266, 0.25, 0.5546], ["Cu", "2e", 0.7749, 0.25, 0.677], ["Cl", "2e", 0.5431, 0.25, 0.4143], ["Cl", "2e", 0.5882, 0.25, 0.8532], ["Cl", "4f", 0.0282, 0.5087, 0.7095]], "relaxed_in": "r²SCAN+rVV10", "starting_structure": "a calculated one from the Alexandria database"}, "ground_state": {"method": "r²SCAN+rVV10", "program": "dft", "energy_above_hull_meV_per_atom": 38, "band_gap_eV": 3.12, "magnetic_order": "none"}, "notes_on_the_results": {"notes": ["The gap with spin–orbit coupling is HSE06's, less the 0.02 eV that the coupling takes from the gap in r²SCAN on this structure."], "on_the_method": {"known_error": "In our tests on ten ionic halides to which it gave 4 to 6 eV, HSE06 was 1.1 to 2.6 eV narrower than the measured band gap."}}, "run_times": {"this_property": ["HSE06 single point with band energies (14 atoms, 20 k-points, bands at 6 k-points): 26 s on 16 vCPUs (Intel Xeon).", "r²SCAN single point (14 atoms, 24 k-points): 12 s on 4 vCPUs (Intel Xeon).", "r²SCAN single point (14 atoms, 120 k-points): 11 s on 16 vCPUs (Intel Xeon).", "r²SCAN single point with band energies (14 atoms, 24 k-points, bands at 87 k-points): 17 s on 16 vCPUs (Intel Xeon).", "r²SCAN single point with band energies (14 atoms, 24 k-points, bands at 27 k-points): 23 s on 4 vCPUs (Intel Xeon).", "r²SCAN+SOC single point with band energies (14 atoms, 24 k-points, with a search for the band edges over many further k-points): 18 s on 16 vCPUs (Intel Xeon).", "Together these used 22 vCPU-minutes.", "Of these, the runs added for a study of the band edges with spin–orbit coupling (methods run: r²SCAN, r²SCAN+SOC) used 15 vCPU-minutes.", "A calculation may also rest on runs that weren't added for it."]}}